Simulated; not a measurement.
{"formula": "Sc3Zr5N8", "space_group": "R-3m", "property": "Bader charges", "method": {"name": "r²SCAN, with Bader's analysis of the density", "program": "our DFT code", "known_error": "In our tests on over 100 crystals, our DFT code's and VASP's mean charges of an element differed by 0.01 e in the median, and by about 0.3 e at most, in perchlorates, where our DFT code's match a calculation with all the electrons."}, "notes": ["A Bader charge is not an oxidation state: in a salt it's usually smaller, and in an alloy it also counts how the atoms share the space.", "Our own script averages the atoms' charges, and gives any maximum of the density on a bond between two like atoms of a non-metal or metalloid to those atoms.", "Electrons between the atoms, as in an electride, count as an atom's unless the density has a maximum there."], "structure": {"cell": {"a": 6.433, "c": 15.79}, "sites": [["Sc", "9d", 0.5, 0, 0.5], ["Zr", "3a", 0, 0, 0], ["Zr", "3b", 0, 0, 0.5], ["Zr", "9e", 0.5, 0, 0], ["N", "6c", 0, 0, 0.2498], ["N", "18h", 0.1661, 0.8339, 0.084]], "relaxed_in": "r²SCAN", "starting_structure": "a calculated one from the Alexandria database"}, "values": {"mean_charges_e": {"Sc": 1.79, "Zr": 2.05, "N": -1.95}, "mean_basin_volumes_Å3": {"Sc": 8.9, "Zr": 11.3, "N": 13.2}}, "ground_state": {"method": "r²SCAN", "program": "our DFT code", "energy_above_hull_meV_per_atom": 7, "magnetic_order": "none"}, "run_times": {"this_property": ["Our DFT code, r²SCAN single point with Bader charges (16 atoms, 8×8×8 k-mesh): 8 s on 16 vCPUs (AMD EPYC)."]}}